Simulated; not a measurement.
{"formula": "Ag2PdF8", "space_group": "P2_1/c", "property": "refractive index and optical absorption", "method": {"name": "r²SCAN by independent particles, moved to HSE06's gap, without excitons, local fields, phonons or spin–orbit coupling", "program": "dft", "known_error": "We have no test on magnets, and in our tests on 54 other crystals with direct gaps over 1.2 eV, it missed the refractive index measured below the gap by 3% on average."}, "notes": ["The onsets share the error of HSE06's gap. We have no test on such magnets, and in our tests on 44 magnetic insulators of 3d metals HSE06 missed the measured gap by 0.7 eV on average.", "Coordinates of k are in the reciprocal axes of the conventional cell.", "The remaining notes are on the crystal's structure and ground state.", "r²SCAN can choose the wrong magnetic order, or give one to a crystal that really has none."], "caution": "Some of these results are doubtful; see the notes after them.", "structure": {"cell": {"a": 4.508, "b": 11.695, "c": 6.831, "beta": 128.94}, "sites": [["Ag", "4e", 0.2748, 0.1902, 0.5341], ["Pd", "2a", 0, 0, 0], ["F", "4e", 0.0768, 0.5995, 0.3108], ["F", "4e", 0.0948, 0.13, 0.8719], ["F", "4e", 0.4008, 0.7233, 0.1366], ["F", "4e", 0.5231, 0.521, 0.7914]], "relaxed_in": "r²SCAN", "starting_structure": "a guess, made by putting other elements into another crystal's structure, and relaxing or resizing it with learned potentials"}, "values": {"refractive_index_at_long_wavelengths": 2.1, "electronic_permittivity": 4.39, "refractive_index_at_589_nm": 2.34, "refractive_index_at_589_nm_by_polarisation": {"at 11° from a": 2.15, "along b": 2.38, "at 28° from c": 2.47}, "birefringence_at_long_wavelengths": 0.278, "birefringence_at_589_nm": 0.324, "abbe_number": null, "onset_of_direct_absorption_at_1_per_μm_eV": 2.41, "onset_above_band_gap_eV": 0.13, "onset_of_direct_absorption_at_10_per_μm_eV": 2.67, "direct_absorption_at_589_nm_per_μm": 0, "efficiency_of_an_ideal_solar_cell_0.5_μm_thick_by_direct_absorption_percent": 13.6}, "ground_state": {"method": "r²SCAN", "program": "dft", "energy_above_hull_meV_per_atom": 32, "magnetic_order": "ferromagnetic"}, "notes_on_the_results": {"notes": ["Every transition is moved up by 1.61 eV, which makes the least direct gap 2.37 eV, as in HSE06. The band gap in HSE06 is 2.28 eV, and without phonons nothing is absorbed between the two.", "The transition across r²SCAN's least direct gap, at the zone-boundary point k = (0.5, 0, 0), is weak: its Kane energy 2|p|²/m is 0.03 eV, as a mean over polarisations. That is summed over the 2 transitions within about 0.03 eV of the lowest. No transition at that point up to 3.0 eV higher has a mean Kane energy of 1 eV.", "The polarisations' onsets lie close together: their spread, from where one reaches 1 per μm to where all do, is 0.06 eV.", "Up to 9 eV, the mean ε₂, smoothed by 0.1 eV, has peaks of 7.1 at 3.7 eV, 3.2 at 5.4 eV, 3.4 at 6.5 eV and 2.3 at 8.2 eV.", "The mean index rises by 0.3217 from 656 to 486 nm, for an Abbe number of 4.2, which doesn't count, since the crystal absorbs at or near those wavelengths.", "Sunlight (AM1.5G) offers 9.2 mA/cm² above the band gap of 2.28 eV, of which a film 500 nm thick on a mirror, with no reflection at its front, absorbs 7.5 by direct transitions. With only the radiative loss of a perfect absorber with that gap, a film's efficiency would be 13.6%. That is as uncertain as the absorption near the edge.", "The shift exceeds the gap that it corrects, so the strength of the absorption near the edge is uncertain. Where that absorption is strong, the index is uncertain too, even at long wavelengths. In a magnet one shift for all transitions is crude, and those within an ion's own shell, which colour many such crystals, are missing.", "The remaining notes are on the crystal's structure and ground state.", "Without a U, the gap in r²SCAN of a compound with moments on an open d shell can be several times too narrow."]}, "run_times": {"this_property": ["HSE06 single point with band energies (22 atoms, 24 k-points, bands at 7 k-points, spin-polarised): 63 s on 16 vCPUs (AMD EPYC).", "r²SCAN single point with independent-particle optics (22 atoms, 168 k-points, 187 bands, k·p interpolation between the k-points, spin-polarised): 86 s on 16 vCPUs (AMD EPYC).", "r²SCAN single point with independent-particle optics (22 atoms, 168 k-points, 1 k-point for the optics, 38 empty bands, spin-polarised): 63 s on 16 vCPUs (AMD EPYC).", "Together these used 57 vCPU-minutes."]}}